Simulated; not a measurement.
{"formula": "KZnF3", "space_group": "Pm-3m", "property": "the electronic permittivity and Born charges in a chosen functional, on the same structure", "method": {"name": "the electrons' response, starting from the crystal as relaxed in r²SCAN", "program": "our DFT code", "settings": {"functional": "hse06"}, "run_in": "HSE06", "as_run": ["Our DFT code calculated the response to a field by perturbation theory in HSE06, on the structure from r²SCAN."], "by_quantity": ["birefringence: HSE06, on the structure from r²SCAN, of the electrons alone, at long wavelengths; in size", "electronic permittivity: HSE06, on the structure from r²SCAN", "refractive index: HSE06, on the structure from r²SCAN, of the electrons alone, at long wavelengths"], "in_general": "Perturbation theory in the chosen functional, with no U, gives the electrons' response to a uniform field, with local fields and exchange and correlation. The structure and magnetic order stay the ground state's, so a difference between functionals is the electrons' alone. Against about 20 crystals' measurements, the mean permittivity in PBEsol was typically 10% high, in r²SCAN 4% high and in HSE06 2% off, more at narrow gaps. Our DFT code, or in a repeat VASP, gives the permittivity and the Born charges, and our own scripts impose the crystal's symmetry and the charges' sum rule, and take square roots for the indices."}, "notes": ["Our DFT code calculated the response to a field by perturbation theory in HSE06, on the structure from r²SCAN."], "values": {"electronic_permittivity_in_HSE06": 2.19, "refractive_index_in_HSE06": 1.479, "birefringence_in_HSE06": 0}, "structure": {"cell": {"a": 4.046}, "sites": [["K", "1a", 0, 0, 0], ["Zn", "1b", 0.5, 0.5, 0.5], ["F", "3c", 0, 0.5, 0.5]], "relaxed_in": "r²SCAN", "starting_structure": "a measured one from the Crystallography Open Database"}, "notes_on_the_results": {"notes": ["Electronic permittivity ε∞, with the ions held: 2.19. Well below the gap and above the vibrations, the mean gives a refractive index of 1.479.", "Born charges in e, as means over directions: K +1.19, Zn +2.31, F −1.17 (principal values −1.68, −0.91 and −0.91)."]}, "run_times": {"this_calculation": ["Our DFT code, HSE06 single point (5 atoms, 32 k-points): 3 s on 16 vCPUs (AMD EPYC).", "Our DFT code, HSE06 DFPT permittivity and Born charges with their ground state (5 atoms, 32 k-points, 32-point k-mesh for the field's response in a reduced basis, 384-point k-mesh for the sum of the electric susceptibility, 3×3×3 k-mesh for the exact exchange in that response): 37 s on 16 vCPUs (AMD EPYC).", "Together these used 11 vCPU-minutes."]}}